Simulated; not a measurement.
{"material": "amorphous SiO₂/largely crystalline HfO₂ with an oxide layer of 75% Lu and 25% Ba", "family": "dipole layers between amorphous silica and largely crystalline hafnia", "design": {"dopant": "Lu", "codopant": "Ba", "share": 25}, "added_cations_1e14_per_cm2": {"Ba": 1.81, "Lu": 5.44}, "method": "Learned potentials made this structure. NEP89 quenched the two films, and PET-MAD relaxed them, and then, with every mass set to 25 u, melted the middle of the stack at 5000 K, held it at 3200 K for 4.5 ps, cooled it to 1400 K in 9 ps and then to 100 K, and relaxed it. r²SCAN at 500 eV (PAW, Γ point, dipole correction) then relaxed it for up to 12 steps, towards 0.12 eV/Å. Atoms tagged 0 stayed where the potentials put them, and those tagged 2 moved as one body. The undoped stacks' and crystalline oxides' values were calculated beforehand in the DFT code, with the same PAW files. A threshold shift is the vacuum step of a blank, which is the same stack with a layer of HfO₂, less this stack's.", "check_against_measurements": "This method missed its check: for six elements, differences between mean shifts were 0.32 V off, where 0.25 was allowed and predicting no change gives 0.44. That supports a large change's direction, and not its size. The other quantities are unchecked. No measured shift was compared for Ba. No measured shift was compared for Lu.", "limits": "There is no silicon channel, gate metal or fixed charge, and the layer was put at the interface by hand. The potentials have no explicit long-range electrostatics. PET-MAD's energies favour large dipoles more than r²SCAN's do, so it probably exaggerates differences between layers. The slab's free faces can set its gap. The melt's height is fixed by an assumed volume for each oxide, which the added thickness mostly repeats.", "note": "This is one small glass. Its step scatters from glass to glass by 0.6 to 1.2 V, depending on the layer, so only the mean of many is a prediction. A state's shares are as the DFT code divides it among the atoms, and another division would give other shares.", "zero_of_the_shifts": "The blank only adds HfO₂ to HfO₂, which should shift nothing, yet its vacuum step lies 0.26 ± 0.05 V from that of the stack with no layer, for an unknown cause. So the zero of these shifts is unsure by about that much, and those from the blank were mostly more negative than the measured ones.", "threshold_shift_of_all_cells_V": {"mean": -0.548, "standard_error": 0.073, "cells": 128, "mean_from_the_stack_with_no_layer": -0.284}, "r2SCAN": {"vacuum_step_hafnia_less_silica_eV": -0.424, "slab_gap_eV": 3.887, "highest_filled_state_shares": {"O": 0.89, "Si": 0.0, "Hf": 0.01, "Lu": 0.09, "Ba": 0.01}, "lowest_empty_state_shares": {"O": 0.7, "Si": 0.18, "Hf": 0.04, "Lu": 0.03, "Ba": 0.05}, "threshold_shift_V": -1.037, "largest_force_left_eV_per_angstrom": 0.208, "dopants": {"Ba": {"effective_coordination_number": 5.14, "oxygen_bond_angstrom": 2.718, "share_of_its_oxygens_on_Si": 0.83, "share_of_its_oxygens_on_Hf": 0.08}, "Lu": {"effective_coordination_number": 5.66, "oxygen_bond_angstrom": 2.25, "share_of_its_oxygens_on_Si": 0.38, "share_of_its_oxygens_on_Hf": 0.62}}, "Si_O_Si_bridges": 42, "oxygens_on_one_Si": 12, "O_O_bonds": 0}, "structure_from_the_learned_potentials": {"cell_angstrom": [10.5, 10.5, 29.0], "elements": "O Si O O O O O O O O O O O Si Si Si O O Si Si O O O O Si Si O Si Si O Si O Si O O O O Si O Si Si O O O Si O O O O O Si O O O O O O O Si O Si O Si O O Si Si Si Si O O O Hf O O Hf Hf O O O O O O O O O O O O Hf O O O Hf O Hf O O O O O O Hf O Hf O O Hf Hf Hf O O Hf O O O Hf Hf O O O O Hf O Hf Hf O Hf O Hf O Hf O O Hf Hf O O O Hf O O O Hf O O Lu Lu Lu O O O O Lu Ba O O O O O Lu Ba Lu", "tags": "0110011100010000110011011111000110010011100000101001011000011110001100111112112222211121222111121121222111221121222211221121212211222112221112121111111111111111111", "positions_angstrom": [[9.02, 7.674, 5.941], [7.964, 8.911, 12.177], [3.139, 6.298, 10.82], [6.569, 7.898, 8.55], [5.704, 0.952, 7.592], [4.461, 8.378, 10.617], [6.845, 8.748, 15.574], [2.509, 1.841, 9.491], [7.184, 9.766, 6.003], [5.627, 4.313, 5.375], [6.888, 3.154, 7.259], [1.311, 3.559, 11.248], [9.786, 10.264, 5.9], [10.114, 6.482, 6.279], [3.222, 9.884, 6.221], [6.782, 3.162, 5.631], [7.864, 7.607, 13.244], [5.797, 3.983, 14.531], [4.653, 4.762, 6.64], [9.652, 3.538, 5.915], [5.694, 6.117, 10.266], [0.755, 6.106, 10.362], [3.261, 10.345, 7.773], [5.897, 2.742, 9.586], [4.6, 6.868, 11.203], [2.172, 6.038, 9.546], [2.126, 9.808, 10.068], [7.895, 7.702, 14.972], [9.175, 4.836, 8.537], [6.327, 1.685, 5.14], [5.993, 0.391, 6.068], [6.784, 10.269, 9.813], [3.313, 9.429, 11.156], [0.166, 2.249, 5.774], [3.303, 5.57, 6.216], [7.189, 3.419, 16.626], [5.41, 5.811, 7.606], [2.508, 6.942, 6.633], [4.297, 0.242, 11.136], [5.602, 2.978, 11.147], [7.608, 8.953, 9.235], [2.224, 7.022, 8.225], [3.272, 8.268, 6.14], [9.987, 6.098, 7.871], [8.67, 9.215, 6.431], [1.891, 0.118, 5.599], [8.185, 8.3, 10.637], [4.352, 3.371, 7.477], [6.265, 1.578, 11.752], [10.084, 5.055, 5.468], [0.534, 0.724, 6.303], [9.652, 4.164, 9.934], [1.067, 7.062, 5.921], [2.772, 8.897, 12.561], [6.62, 4.018, 11.768], [8.748, 9.251, 8.053], [8.274, 3.358, 5.059], [9.363, 3.619, 7.498], [5.638, 2.512, 8.065], [3.988, 3.272, 11.189], [5.908, 0.088, 11.178], [3.784, 6.402, 16.013], [0.145, 4.76, 11.095], [4.597, 10.316, 5.5], [0.81, 0.624, 7.932], [6.348, 6.304, 8.806], [2.611, 3.252, 10.276], [6.932, 2.917, 15.085], [2.168, 0.381, 8.822], [7.698, 5.417, 8.801], [6.458, 9.543, 12.283], [2.503, 4.478, 9.175], [1.933, 5.197, 19.879], [7.278, 8.944, 20.218], [5.7, 9.122, 18.084], [2.013, 0.846, 23.508], [2.009, 9.953, 19.736], [8.978, 1.362, 18.392], [3.762, 7.244, 23.94], [3.762, 10.052, 23.88], [7.26, 10.053, 23.888], [7.264, 1.995, 23.939], [3.762, 4.802, 23.886], [9.387, 8.01, 15.358], [7.251, 3.736, 20.286], [0.271, 6.244, 20.058], [9.002, 4.849, 21.932], [0.953, 0.958, 19.047], [9.011, 7.57, 22.124], [9.011, 0.848, 23.51], [5.511, 10.097, 21.927], [0.443, 5.78, 15.752], [6.578, 1.347, 15.085], [5.442, 10.326, 19.737], [0.198, 3.671, 20.257], [2.012, 6.096, 23.513], [1.914, 6.158, 17.968], [8.303, 3.427, 14.359], [9.001, 10.097, 21.926], [8.955, 3.891, 18.343], [7.26, 4.804, 23.894], [5.511, 4.848, 21.931], [5.513, 0.847, 23.512], [0.394, 3.357, 16.595], [5.54, 5.239, 19.898], [2.004, 8.828, 18.118], [3.762, 1.992, 23.938], [0.263, 3.433, 22.412], [0.129, 2.62, 18.471], [1.963, 4.746, 16.585], [2.01, 4.844, 21.93], [7.122, 0.964, 19.983], [3.764, 8.682, 22.409], [2.013, 2.318, 22.121], [5.512, 7.569, 22.127], [2.01, 10.093, 21.925], [5.857, 10.354, 16.289], [9.079, 5.269, 19.842], [0.26, 10.052, 23.878], [0.263, 7.244, 23.938], [3.671, 0.889, 19.498], [0.182, 9.197, 20.321], [0.263, 8.681, 22.408], [1.642, 8.202, 15.244], [7.262, 3.438, 22.415], [8.964, 10.221, 19.707], [7.264, 7.246, 23.941], [3.763, 3.433, 22.412], [8.846, 6.378, 17.909], [7.29, 2.529, 18.638], [0.264, 1.993, 23.937], [9.011, 6.099, 23.516], [5.514, 2.32, 22.126], [7.321, 6.332, 20.087], [7.37, 7.694, 18.534], [5.513, 6.098, 23.516], [9.012, 2.321, 22.124], [0.261, 4.803, 23.883], [3.862, 8.924, 20.214], [3.896, 2.657, 18.508], [2.037, 3.64, 18.475], [2.012, 7.567, 22.123], [3.851, 3.667, 20.287], [7.262, 8.687, 22.412], [3.738, 6.207, 19.846], [5.002, 6.665, 12.753], [0.395, 7.741, 16.904], [6.762, 5.442, 13.233], [9.118, 4.746, 16.255], [5.733, 6.445, 18.084], [5.62, 1.297, 17.889], [5.531, 3.864, 18.423], [3.688, 3.575, 16.602], [5.349, 4.989, 16.436], [8.915, 2.15, 12.289], [7.402, 6.15, 15.288], [4.197, 9.794, 15.63], [8.861, 9.039, 18.141], [9.134, 9.904, 12.542], [9.888, 5.041, 12.441], [3.525, 8.146, 14.565], [0.34, 7.673, 13.165], [3.741, 7.575, 18.138]]}, "structure_after_r2SCAN": {"cell_angstrom": [10.5, 10.5, 29.0], "elements": "O Si O O O O O O O O O O O Si Si Si O O Si Si O O O O Si Si O Si Si O Si O Si O O O O Si O Si Si O O O Si O O O O O Si O O O O O O O Si O Si O Si O O Si Si Si Si O O O Hf O O Hf Hf O O O O O O O O O O O O Hf O O O Hf O Hf O O O O O O Hf O Hf O O Hf Hf Hf O O Hf O O O Hf Hf O O O O Hf O Hf Hf O Hf O Hf O Hf O O Hf Hf O O O Hf O O O Hf O O Lu Lu Lu O O O O Lu Ba O O O O O Lu Ba Lu", "tags": "0110011100010000110011011111000110010011100000101001011000011110001100111112112222211121222111121121222111221121222211221121212211222112221112121111111111111111111", "positions_angstrom": [[9.02, 7.674, 5.941], [8.057, 8.986, 12.074], [3.177, 6.365, 10.863], [6.569, 7.898, 8.55], [5.704, 0.952, 7.592], [4.548, 8.378, 10.505], [7.143, 8.829, 15.575], [2.424, 1.854, 9.552], [7.184, 9.766, 6.003], [5.627, 4.313, 5.375], [6.888, 3.154, 7.259], [1.281, 3.674, 11.313], [9.786, 10.264, 5.9], [10.114, 6.482, 6.279], [3.222, 9.884, 6.221], [6.782, 3.162, 5.631], [8.059, 7.741, 13.16], [6.16, 4.099, 14.372], [4.653, 4.762, 6.64], [9.652, 3.538, 5.915], [5.683, 6.08, 10.237], [0.787, 6.175, 10.348], [3.261, 10.345, 7.773], [5.843, 2.716, 9.588], [4.684, 6.903, 11.214], [2.228, 6.072, 9.58], [2.159, 9.79, 10.036], [8.178, 7.842, 14.862], [9.175, 4.836, 8.537], [6.327, 1.685, 5.14], [5.993, 0.391, 6.068], [6.871, 10.321, 9.77], [3.432, 9.451, 11.033], [0.166, 2.249, 5.774], [3.303, 5.57, 6.216], [7.641, 3.562, 16.409], [5.41, 5.811, 7.606], [2.508, 6.942, 6.633], [4.384, 0.274, 10.967], [5.605, 3.017, 11.151], [7.614, 8.956, 9.211], [2.224, 7.022, 8.225], [3.272, 8.268, 6.14], [9.987, 6.098, 7.871], [8.67, 9.215, 6.431], [1.891, 0.118, 5.599], [8.212, 8.287, 10.58], [4.352, 3.371, 7.477], [6.294, 1.626, 11.754], [10.084, 5.055, 5.468], [0.534, 0.724, 6.303], [9.695, 4.175, 9.913], [1.067, 7.062, 5.921], [2.947, 8.983, 12.469], [6.652, 4.077, 11.652], [8.748, 9.251, 8.053], [8.274, 3.358, 5.059], [9.363, 3.619, 7.498], [5.638, 2.512, 8.065], [3.974, 3.27, 11.227], [5.986, 0.157, 11.122], [4.036, 6.556, 15.773], [0.113, 4.872, 11.073], [4.597, 10.316, 5.5], [0.81, 0.624, 7.932], [6.348, 6.304, 8.806], [2.586, 3.278, 10.334], [7.315, 3.06, 14.893], [2.168, 0.381, 8.822], [7.698, 5.417, 8.801], [6.544, 9.607, 12.224], [2.533, 4.502, 9.227], [2.245, 5.759, 19.656], [7.614, 9.308, 19.966], [6.008, 9.39, 17.888], [2.381, 1.314, 23.255], [2.509, 10.54, 19.448], [9.593, 1.706, 18.333], [4.13, 7.713, 23.687], [4.13, 10.52, 23.628], [7.629, 10.522, 23.635], [7.632, 2.463, 23.686], [4.131, 5.27, 23.633], [9.666, 8.257, 15.17], [7.618, 4.144, 20.027], [0.547, 6.75, 19.819], [9.371, 5.317, 21.679], [2.139, 1.743, 18.374], [9.38, 8.038, 21.872], [9.38, 1.316, 23.258], [5.879, 10.565, 21.674], [0.79, 6.1, 15.44], [7.044, 1.475, 14.847], [5.876, 10.701, 19.505], [0.597, 4.131, 20.012], [2.381, 6.565, 23.26], [2.194, 6.728, 17.708], [8.608, 3.62, 14.064], [9.37, 10.566, 21.674], [9.337, 4.221, 18.117], [7.629, 5.273, 23.641], [5.88, 5.317, 21.678], [5.882, 1.315, 23.259], [0.776, 3.728, 16.377], [5.862, 5.56, 19.598], [2.398, 9.37, 17.892], [4.13, 2.461, 23.685], [0.632, 3.901, 22.16], [0.623, 3.043, 18.216], [2.373, 5.255, 16.335], [2.378, 5.312, 21.677], [7.552, 1.353, 19.754], [4.133, 9.15, 22.157], [2.382, 2.786, 21.868], [5.881, 8.038, 21.874], [2.378, 10.561, 21.672], [6.207, 10.572, 16.103], [9.417, 5.655, 19.581], [0.628, 10.52, 23.625], [0.632, 7.713, 23.685], [4.257, 1.373, 19.578], [0.631, 9.923, 20.001], [0.631, 9.15, 22.156], [1.979, 8.512, 15.097], [7.631, 3.906, 22.162], [9.284, 10.562, 19.486], [7.632, 7.714, 23.688], [4.132, 3.902, 22.159], [9.208, 6.713, 17.643], [7.678, 2.881, 18.427], [0.632, 2.461, 23.684], [9.379, 6.567, 23.263], [5.883, 2.788, 21.874], [7.652, 6.707, 19.805], [7.691, 8.02, 18.249], [5.882, 6.566, 23.263], [9.381, 2.79, 21.871], [0.63, 5.271, 23.631], [4.19, 9.358, 19.94], [4.027, 2.986, 18.35], [2.384, 4.315, 18.241], [2.381, 8.035, 21.87], [4.166, 4.121, 20.043], [7.63, 9.155, 22.16], [4.101, 6.648, 19.59], [5.196, 6.795, 12.723], [0.711, 8.167, 16.76], [7.405, 5.423, 13.037], [9.508, 5.045, 16.065], [6.066, 6.719, 17.791], [6.042, 1.493, 17.651], [5.865, 4.089, 18.19], [3.96, 3.852, 16.402], [5.668, 5.167, 16.205], [9.044, 2.054, 12.121], [7.76, 6.269, 15.14], [4.566, 9.995, 15.415], [9.214, 9.367, 17.902], [9.229, 10.01, 12.338], [9.682, 5.308, 12.278], [3.857, 8.322, 14.383], [0.593, 7.864, 13.083], [4.084, 8.013, 17.933]]}, "run_times": ["melt and quench of 2 cells with the learned potential PET-MAD, 64 runs (163 atoms): 1,997 to 6,034 s each on 4 vCPUs (AMD EPYC, Intel Xeon).", "r²SCAN relaxation, 128 runs (163 atoms): 150 to 2,032 s each on 16 vCPUs (AMD EPYC, Intel Xeon).", "HSE06 single point, 4 runs (163 atoms): 460 to 1,134 s each on 16 vCPUs (AMD EPYC, Intel Xeon)."]}